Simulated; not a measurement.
{"formula": "AgBr", "space_group": "Fm-3m", "property": "the elastic constants, and the bulk, shear and Young's moduli, in HSE06", "method": {"name": "small strains in HSE06, starting from the crystal as relaxed in HSE06", "program": "dft", "run_in": "HSE06", "as_run": ["The DFT code strained the relaxed crystal in HSE06. Its stresses are corrected for a coarse k-mesh by runs of r²SCAN."], "in_general": "The crystal is relaxed in HSE06, with D3 dispersion if its ground state is in HSE06+D3 or has layers, chains or molecules, and strained slightly along each independent direction, in its magnetic order. Each cell's atoms are relaxed on a coarse k-mesh, and r²SCAN's change of stress on a fine one corrects for that, except in magnetic, correlated or nearly gapless insulators. The moduli are Hill's means at 0 K. The DFT code relaxes the crystal and each strained cell's atoms, and gives the stresses. Our own scripts combine them and fit the constants."}, "notes": ["The DFT code strained the relaxed crystal in HSE06. Its stresses are corrected for a coarse k-mesh by runs of r²SCAN."], "structure": {"cell": {"a": 5.836}, "sites": [["Ag", "4a", 0, 0, 0], ["Br", "4b", 0.5, 0.5, 0.5]], "relaxed_in": "HSE06", "starting_structure": "a measured one from the Crystallography Open Database"}, "values": {"bulk_modulus_in_HSE06_in_GPa": 38, "shear_modulus_in_HSE06_in_GPa": 9, "Young's_modulus_in_HSE06_in_GPa": 26}, "notes_on_the_results": {"notes": ["Elastic constants in GPa (atoms relaxed under strains of about 1%): C₁₁ = 52.5, C₁₂ = 30.8, C₄₄ = 8.4.", "A polycrystal, by Hill's mean: bulk modulus 38.0 GPa, shear modulus 9.3 GPa, Young's modulus 25.7 GPa, Poisson's ratio 0.39.", "Held at the hybrid's lattice and not its own, and with its atoms relaxed, r²SCAN gives a bulk modulus of 39.5 GPa and a shear modulus of 9.3 GPa."]}, "run_times": {"this_calculation": ["r²SCAN relaxation in a fixed cell for the elastic constants, 3 runs (2 atoms, 7×7×7 k-mesh, 1 step): 2 to 3 s each on 4 vCPUs (Intel Xeon), summing to 8 s.", "HSE06 relaxation in a fixed cell for the elastic constants, 2 runs (2 atoms, 5×5×5 k-mesh, 1 step): 5 to 10 s each on 16 vCPUs (Intel Xeon).", "r²SCAN single point for the elastic constants, 4 runs (2 atoms): from 1 s (5×5×5 k-mesh) to 2 s (7×7×7 k-mesh) on 4 vCPUs (Intel Xeon), summing to 6 s.", "Together these used 4.9 vCPU-minutes."]}}